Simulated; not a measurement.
{"formula": "VO(SO4)·6H2O", "space_group": "P-1", "property": "effective masses", "method": {"name": "r²SCAN+U+rVV10 without spin–orbit coupling or phonons, as the bare bands' conductivity masses, averaged over each edge's carriers at 300 K", "program": "The DFT code and BoltzTraP2 26.3.1"}, "notes": ["A carrier's mass is the harmonic mean over directions.", "The distance to the next band is the least at one k-point, among the states within 0.1 eV of the edge.", "A density-of-states mass is that of one band with both spins which would hold as many carriers.", "The moments are held in their order, which a real crystal may have lost at 300 K. Another order, even of nearly the same energy, can halve or double a heavy mass.", "Values are capped at 50 mₑ. A heavier mass is only rough, and the interpolation's noise can make it far too light.", "These masses can depend strongly on the U, and with the same U two codes differed by a quarter in one of our tests. Real carriers in such a crystal may hop as small polarons, which are left out.", "Coordinates of k are in the reciprocal axes of the conventional cell.", "The remaining notes are on the crystal's structure and ground state.", "r²SCAN+U+rVV10 can choose the wrong magnetic order, or give one to a crystal that really has none.", "A U can give moments to a compound with one d electron that really has none, as it does the metal SrVO₃, and VO₂, whose ions really pair."], "caution": "Some of these results are doubtful; see the notes after them.", "values": {"electron_mass_mₑ": "over 50", "electron_masses_by_direction_mₑ": {"at 11° from a": 29, "at 9° from [1−11]": 42, "at 19° from [011]": "over 50"}, "electron_density_of_states_mass_mₑ": 11, "effective_density_of_conduction_states_at_300_K_per_cm3": 9e+20, "conduction_bottom_at": "zone-boundary point k = (0.5, −0.5, 0)", "distance_to_the_next_conduction_band_of_its_spin_eV": 0.03, "distance_to_the_conduction_bottom_of_the_other_spin_eV": 0.75, "hole_mass_mₑ": 20, "hole_masses_by_direction_mₑ": {"at 2° from a": 7.1, "at 8° from b": "over 50", "at 6° from the normal to the ab plane": "over 50"}, "hole_density_of_states_mass_mₑ": 9.3, "effective_density_of_valence_states_at_300_K_per_cm3": 7.1e+20, "valence_top_at": "zone-boundary point k = (0.5, 0, −0.5)", "distance_to_the_next_valence_band_of_its_spin_eV": 0.01, "distance_to_the_valence_top_of_the_other_spin_eV": 1.28}, "structure": {"cell": {"a": 6.136, "b": 7.345, "c": 9.879, "alpha": 93.13, "beta": 102.72, "gamma": 94.18}, "sites": [["V", "2i", 0.0795, 0.2705, 0.2919], ["H", "2i", -0.0098, 0.9535, 0.1476], ["H", "2i", 0.121, 0.4269, 0.6809], ["H", "2i", 0.1413, 0.6311, 0.3854], ["H", "2i", 0.1773, 0.3132, 0.0341], ["H", "2i", 0.1932, 0.5144, 0.0979], ["H", "2i", 0.2601, -0.0027, 0.1868], ["H", "2i", 0.2155, 0.9117, 0.4772], ["H", "2i", 0.2903, 0.7418, 0.9064], ["H", "2i", 0.336, 0.8682, 0.7859], ["H", "2i", 0.3961, 0.8771, 0.3888], ["H", "2i", 0.4913, 0.4379, 0.3169], ["H", "2i", 0.5171, 0.2775, 0.4254], ["S", "2i", 0.4339, 0.2292, 0.8251], ["O", "2i", 0.0302, 0.5277, 0.3443], ["O", "2i", 0.0624, 0.1613, 0.4252], ["O", "2i", 0.1148, 0.0506, 0.1666], ["O", "2i", 0.1308, 0.3896, 0.1052], ["O", "2i", 0.2492, 0.7573, 0.8049], ["O", "2i", 0.2499, 0.1881, 0.8955], ["O", "2i", 0.312, 0.8219, 0.4523], ["O", "2i", 0.3557, 0.7075, 0.073], ["O", "2i", 0.3768, 0.3679, 0.7234], ["O", "2i", 0.4124, 0.3389, 0.3552], ["O", "2i", 0.4733, 0.0566, 0.748]], "relaxed_in": "r²SCAN+U+rVV10 (U = 1 eV on V)", "starting_structure": "a measured one from the Crystallography Open Database"}, "ground_state": {"method": "r²SCAN+U+rVV10", "program": "dft", "energy_above_hull_meV_per_atom": 1, "magnetic_order": "ferromagnetic", "kind_of_order_is_decided_in_this_method": false}, "notes_on_the_results": {"notes": ["The conduction band comes within 0.02 eV of its bottom at the zone-boundary point k = (0.5, 0, −0.5) too.", "Electrons, whose edge lies at the zone-boundary point k = (0.5, −0.5, 0): 29.3 mₑ at 11° from a, 42.3 at 9° from [1−11] and 730 at 19° from [011], with a harmonic mean of 51. Their band comes within 0.02 eV of that edge at the zone-boundary point k = (0.5, 0, −0.5), where the gap counts as direct. Their density-of-states mass, that of one band with both spins which would hold as many carriers as all their valleys do, is 10.9 mₑ. At the edge's own wavevector, the next band of its spin lies 0.09 eV higher. Among the states within 0.1 eV of the edge, that vertical distance falls to about 0.03 eV. The other spin's edge lies about 0.75 eV higher.", "Holes, whose edge lies at the zone-boundary point k = (0.5, 0, −0.5): 7.14 mₑ at 2° from a, 160 at 8° from b and 220 at 6° from the normal to the ab plane, with a harmonic mean of 19.9. Their density-of-states mass, that of one band with both spins which would hold as many carriers as all their valleys do, is 9.30 mₑ. At the edge's own wavevector, the next band of its spin lies 0.03 eV lower. Among the states within 0.1 eV of the edge, that vertical distance falls to about 0.01 eV. The other spin's edge lies about 1.28 eV lower.", "The remaining notes are on the crystal's structure and ground state.", "Its volume ends 5% smaller than in the measured structure from which it began. The calculation leaves out thermal and zero-point expansion.", "The magnetic order is undecided, since the lowest states are too close to rank with confidence.", "The gap depends on the order: in r²SCAN+U+rVV10 and on the same k-points, another state, with opposed spins and no net moment, has a gap that is 0.06 eV wider."], "on_the_method": {"known_error": "We have no test on magnets or on crystals of molecules or on bands as narrow as its electrons' and holes', whose masses depend strongly on the functional and the U, and whose real carriers often hop as small polarons."}}, "run_times": {"this_property": ["r²SCAN+U+rVV10 single point with band energies, 4 runs (50 atoms, 96 k-points, spin-polarised): from 51 s (bands at 71 k-points) to 95 s (bands at 320 k-points) on 16 vCPUs (AMD EPYC), summing to 4.3 min.", "BoltzTraP2, band interpolation and Boltzmann transport (50 atoms, 6 bands, 98 irreducible k-points): 4 s on 4 vCPUs (AMD EPYC).", "Together these used 69 vCPU-minutes."]}}